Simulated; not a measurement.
{"step": "Al(N(CH3)2)2F* → Al(N(CH3)2)F* + N(CH3)2*", "face": "Al₃Ti(110)", "about": "Part of a network of reactions for the thermal atomic layer deposition of Al3Ti on itself. The slab was cut from the crystal at rev-vdW-DF2's lattice (a = 3.833, c = 8.610 Å), and is 8.1 Å thick, with its lowest 57% of atoms held and Al outermost. In rev-vdW-DF2 it had the lowest surface energy of 23 endings of 9 low-index faces that aren't polar, each in its smallest cell, at chemical potentials midway between those of the film's equilibria with its two neighbouring solids. In rev-vdW-DF2's tests of this slab with Cl, CO and an adatom, a finer k-mesh than the energies' moved an energy of adsorption by up to 0.03 eV (1.9%), a wider cell (where the site was the same) by 0.007 eV (0.5%), and more held layers by 0.07 eV (4.5%), where the percentages are of those energies' mean size.", "method": "Plane-wave PAW DFT in our DFT code. rev-vdW-DF2 made the structures and vibrations, from starts that learned potentials proposed, and r²SCAN+rVV10, optB88-vdW and RPBE are single points on those structures. optB88-vdW is close kin to rev-vdW-DF2, so their agreement shows little, and RPBE has no dispersion, so it binds large fragments too weakly. A star marks what is adsorbed. Each fragment is alone in its cell on a clean face, where a film that grows is crowded and rough. Energies are electronic, with no zero-point energy unless they say so. The slab is Al66Ti18, with its lowest 48 atoms held, in a cell of 1.40 nm² by 25 Å, with a dipole correction. Its k-mesh is 2×2 shifted for structures and 3×3 shifted for energies, which are extrapolated from a Gaussian smearing of 0.2 eV. Each energy had a search for lower electronic states. rev-vdW-DF2's also tested for a magnet, and the other methods have spin only where it found one. Wavenumbers are with the slab held still, so by the reduced mass the stretch of a bond to one of its atoms is too low, by up to about half where that atom is much the lighter. Reactants and products are each at their lowest found, and apart, from runs that aren't among those timed here. Free molecules and solids were relaxed in rev-vdW-DF2 too, in cells and meshes of their own, and each method has one cutoff for them and the slab. Atoms count as bonded within 1.22 times the sum of their covalent radii plus 0.1 Å, and hollows of different stacking aren't told apart.", "search": "The learned potential PET-MAD began 18 scans and 40 guesses with the bonds half made, and refined the lowest, which it also tried at 24 other places. Another learned potential climbed from 32 copies of the lowest tops. DFT tried 3 of the lowest paths, and a lower one may exist. Moves between sites and conformers are taken to be faster than the step. One calculator jumped between all these structures, which is the likely cause of any warning on its trajectory's energy.", "known_errors": ["Against 15 barriers of small molecules on Ru, Rh, Ir and NiAl, derived from measurements (three are those of functionals that match molecular beams, one of them RPBE), the mean absolute error was 0.41 eV (46% of the mean size) in rev-vdW-DF2, 0.50 (55%) in r²SCAN+rVV10, 0.35 (39%) in optB88-vdW and 0.16 (18%) in RPBE. On average rev-vdW-DF2 put the 7 from the gas 0.56 eV (77%) too low, the 5 splittings on the surface 0.29 eV (31%) too low and the 3 recombinations 0.28 eV (22%) too high. In rev-vdW-DF2, 29 differences between them of over 0.2 eV (0.87 on average) were 58% off, and 86% had the right sign. So rev-vdW-DF2 missed our pass mark (0.2 eV and 25%, with differences under 50% off and 85% right in sign). RPBE met it. Trends between faces are barely tested. No measured case had a halogen, a precursor or a large ligand, or was on Mo or a silicide.", "In all 26 whole reactions that were checked against tabulated enthalpies (of metal halides, carbonyls and RuO₄), all four methods put the way from the gaseous precursor to the film too far uphill, by a mean 1.6 to 1.9 eV a molecule (47% to 57% of the mean size). Their spread doesn't show this error, and how it's shared among the steps is unknown.", "A random 162 steps were searched again on PET-MAD alone, about three times as hard and from another seed. In rev-vdW-DF2 its top was over 0.1 eV lower (about 14% of a typical barrier) in 24, and that much higher in 11. Only 10 of the lower ones were converged saddles that lead to the products, and those were at most 0.5 eV lower.", "As a test of the program alone, VASP made r²SCAN+rVV10 single points on the same structures for 1099 steps of smaller fragments without spin. Its barriers differed from our DFT code's by a mean 0.004 eV (0.6% of their mean size), and by at most 0.03."], "outcome": "The top is a saddle that was converged on DFT's forces, with a negative curvature along its mode. DFT relaxations from its two sides gave the structures before and after it. Those could stop at 0.05 eV/Å, so either may be a shelf and no true minimum.", "top_above_the_reactants_eV": {"rev-vdW-DF2": 0.9, "r²SCAN+rVV10": 0.98, "optB88-vdW": 0.91, "RPBE": 0.9, "range": "0.08 eV, 9% of their mean size (0.08 eV without RPBE)"}, "top_above_the_free_molecule_eV": {"rev-vdW-DF2": -1.94, "r²SCAN+rVV10": -2.1, "optB88-vdW": -1.94, "RPBE": -0.52, "range": "1.58 eV, 97% of their mean size (0.16 eV without RPBE)", "signs": "agree"}, "reaction_energy_eV": {"rev-vdW-DF2": 0.15, "r²SCAN+rVV10": 0.2, "optB88-vdW": 0.18, "RPBE": 0.01, "range": "0.19 eV, 141% of their mean size (0.05 eV without RPBE)", "signs": "too near zero to tell"}, "rates": {"about": "By transition-state theory, at kT/h over the highest in free energy of the top and the two sides, with no tunnelling, diffusion or count of equivalent paths. Where two fragments meet, a constant is per site, and is to be multiplied by both coverages. The adsorbate's atoms vibrate harmonically on a rigid slab, with imaginary modes and those under 50 cm⁻¹ raised to that, which understates the entropy of what is loosely bound.", "°C": [200, 300, 400], "forward": {"rev-vdW-DF2_zero_point_change_to_the_top_eV": -0.03, "rev-vdW-DF2_prefactor_over_the_top_at_300_°C_per_s": "2.0e+13", "log10_rate_constant_per_s": {"rev-vdW-DF2": [3.9, 5.6, 6.8], "r²SCAN+rVV10": [3.1, 4.9, 6.2], "optB88-vdW": [3.9, 5.6, 6.7], "RPBE": [4.0, 5.6, 6.8], "range": [0.9, 0.7, 0.6], "range_without_RPBE": [0.8, 0.7, 0.6]}}, "backward": {"rev-vdW-DF2_zero_point_change_to_the_top_eV": -0.01, "rev-vdW-DF2_prefactor_over_the_top_at_300_°C_per_s": "2.4e+12", "log10_rate_constant_per_s": {"rev-vdW-DF2": [4.5, 5.9, 6.9], "r²SCAN+rVV10": [4.2, 5.6, 6.6], "optB88-vdW": [4.7, 6.1, 7.0], "RPBE": [3.0, 4.6, 5.8], "range": [1.7, 1.5, 1.2], "range_without_RPBE": [0.5, 0.5, 0.4]}}, "from_the_gas": {"about": "Of an ideal gas that is trapped at every collision, and then either leaves or takes this step, on 15 sites a nm².", "collisions_per_site_and_s_at_10_Pa": [7000.0, 6300.0, 5800.0], "log10_chance_per_collision": {"rev-vdW-DF2": [0.0, 0.0, 0.0], "r²SCAN+rVV10": [0.0, 0.0, 0.0], "optB88-vdW": [0.0, 0.0, 0.0], "RPBE": [-1.6, -2.4, -2.9], "range": [1.6, 2.4, 2.9], "range_without_RPBE": [0.0, 0.0, 0.0]}}}, "in_rev-vdW-DF2": {"apart": {"Al(N(CH3)2)2F*": "Al to 4 Al and 1 Ti; N to 1 Al (×2); F to 1 Al", "Al(N(CH3)2)F*": "Al to 4 Al and 1 Ti; N to 1 Al", "N(CH3)2*": "N to 2 Al"}, "along_the_path": {"before": {"eV_against_the_top_on_the_structures_mesh": -0.51, "parting_Al1–N15_Å": 1.97, "bonded": "Al to 2 Al and 1 Ti; N to 1 Al (×2)"}, "top": {"eV_against_the_top_on_the_structures_mesh": 0.0, "parting_Al1–N15_Å": 2.76, "bonded": "Al to 3 Al and 1 Ti; N to 1 Al (×2)"}, "after": {"eV_against_the_top_on_the_structures_mesh": -0.64, "parting_Al1–N15_Å": 3.75, "bonded": "Al to 4 Al and 1 Ti; N to 1 Al; N to 2 Al"}}, "at_the_top": {"bonds_to_the_slab_Å": {"Al1–Ti(s)": [2.71], "Al1–Al(s)": [2.73, 2.75, 3.1], "N6–Al(s)": [2.01], "N15–Al(s)": [1.92]}, "own_bonds_Å": {"Al1–N6": 1.97, "C2–N6": 1.48, "N6–C7": 1.48, "C11–N15": 1.47, "N15–C16": 1.47, "Al1–F20": 1.69}, "bader_charge_e": -1.34, "bader_charges_e": {"Al1": 1.24, "C2": 0.3, "N6": -1.51, "C7": 0.28, "C11": 0.31, "N15": -1.39, "C16": 0.31, "F20": -0.89}, "work_function_eV": {"clean": 4.3, "with_it": 4.06}, "d_band_centre_of_the_bonded_atoms_when_clean_eV": 1.23, "largest_move_of_a_slab_atom_Å": 0.18, "wavenumbers_cm-1": "173i 68 79 85 103 135 146 169 185 190 198 202 223 246 258 270 274 284 321 348 458 477 503 739 890 906 1023 1028 1071 1072 1094 1109 1115 1135 1206 1209 1383 1387 1406 1410 1413 1415 1424 1433 1437 1441 1449 1458 2851 2859 2875 2902 2914 2928 2944 2954 2978 2981 2982 3039", "structure_Å": "Al1 0.00 0.00 1.47; C2 0.95 -2.45 2.96; H3 0.60 -2.07 3.94; H4 1.83 -3.10 3.13; H5 0.16 -3.07 2.52; N6 1.32 -1.34 2.06; C7 2.49 -0.65 2.63; H8 2.79 0.20 2.00; H9 3.36 -1.33 2.71; H10 2.25 -0.27 3.64; C11 -2.37 -2.84 2.72; H12 -1.93 -2.72 3.73; H13 -3.45 -3.06 2.86; H14 -1.92 -3.72 2.24; N15 -2.18 -1.63 1.91; C16 -2.88 -0.51 2.54; H17 -2.46 -0.28 3.53; H18 -2.81 0.40 1.92; H19 -3.96 -0.74 2.67; F20 -0.30 0.92 2.86; Ti(s) -0.08 0.25 -1.23; Al(s) -1.51 -1.85 0.12; Al(s) 1.30 2.38 -0.02; Al(s) 1.40 -1.93 0.14"}}, "notes": ["No barrier was sought between the gas and its adsorbed state."], "run_times": ["a search for a fragment's poses with the learned potential PET-MAD (104 atoms): 711 s on 16 vCPUs (Intel Xeon).", "a search for a step's saddles with the learned potential PET-MAD (104 atoms): 1,248 s on 16 vCPUs (AMD EPYC).", "rev-vdW-DF2 search for a saddle and its ends in our DFT code, with the learned potential PET-MAD choosing the steps (104 atoms): 561 s on 16 vCPUs (AMD EPYC).", "rev-vdW-DF2 relaxation of a slab in our DFT code (84 atoms): 22 s on 16 vCPUs (AMD EPYC).", "rev-vdW-DF2 single point on a slab in our DFT code, with a search for lower electronic states, 3 runs (84 to 104 atoms): 16 to 256 s each on 16 vCPUs (AMD EPYC).", "r²SCAN+rVV10 single point on a slab in our DFT code, with a search for lower electronic states, 2 runs (84 to 104 atoms): 87 to 370 s each on 16 vCPUs (AMD EPYC, Intel Xeon).", "optB88-vdW single point on a slab in our DFT code, with a search for lower electronic states, 2 runs (84 to 104 atoms): 23 to 73 s each on 16 vCPUs (AMD EPYC, Intel Xeon).", "RPBE single point on a slab in our DFT code, with a search for lower electronic states, 2 runs (84 to 104 atoms): 21 to 70 s each on 16 vCPUs (AMD EPYC, Intel Xeon).", "searches for saddles and their ends with a learned potential, and not DFT (104 atoms): 45 s on one shared H100.", "rev-vdW-DF2 force constants of an adsorbate by finite differences in our DFT code, 4 runs (104 atoms): 355 to 1,041 s each on 16 vCPUs (AMD EPYC, Intel Xeon)."]}